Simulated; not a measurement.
{"formula": "Ni(IO3)2·2H2O", "space_group": "Pbca", "property": "electric field gradients and quadrupole couplings", "method": {"name": "r²SCAN+rVV10", "program": "our DFT code", "known_error": "In our tests on 74 crystals, none a known magnet or with a U, 83 quadrupole couplings lay typically 10% from the measured ones, but small ones can be far off, and in four salts with nearly degenerate d orbitals Fe's Mössbauer splittings were mostly 1.6 to 3 times too large."}, "notes": ["The gradients are for atoms at rest. Vzz is the tensor's principal value of largest size. A coupling is the size of eQVzz/h, for the isotope's tabulated quadrupole moment Q (Stone, IAEA, INDC(NDS)-0833, 2021). A site's number counts its element's sites in the structure's order.", "Spin–orbit coupling is left out, which can move the gradients at and beside I. In our tests it moved some heavy elements' by next to nothing, and Bi's in Bi₂Se₃ by over half.", "The gradient at Ni is less sure than the known error says. In our repeats of gradients over 0.3 × 10²¹ V/m² that passed our other checks, our DFT code's and VASP's sizes differed by over a quarter at 17 of 48 sites of Ni and 12 of 44 of Ir, against 4% of all others.", "The gradients are those of the magnetic state, whose order, uneven filling of the orbitals or slight distortion can give a site a gradient or an asymmetry that the structure's symmetry forbids. Where it makes a site's atoms differ, the largest is given. An NQR line leaves out the hyperfine field of that order, which would split it.", "Our tests had no ²H. Where water or a CH₃, NH₃ or NH₄ group turns, a measured coupling is an average, and can be far smaller.", "The remaining notes are on the crystal's structure and ground state.", "Without a U, the gap in r²SCAN+rVV10 of a compound with moments on an open d shell can be several times too narrow.", "r²SCAN+rVV10 can choose the wrong magnetic order, or give one to a crystal that really has none."], "values": {"sites": {"Ni": {"Vzz_1e21_V_per_m2": -1.2, "asymmetry": 0.47, "isotope": "61Ni", "quadrupole_coupling_size_MHz": 4.69, "highest_NQR_line_MHz": 2.43}, "H1": {"Vzz_1e21_V_per_m2": 3.64, "asymmetry": 0.12, "isotope": "2H", "quadrupole_coupling_size_MHz": 0.251, "highest_NQR_line_MHz": 0.196}, "H2": {"Vzz_1e21_V_per_m2": 3.28, "asymmetry": 0.12, "isotope": "2H", "quadrupole_coupling_size_MHz": 0.227, "highest_NQR_line_MHz": 0.177}, "I": {"Vzz_1e21_V_per_m2": -52.7, "asymmetry": 0.05, "Vzz_axis": "at 60° to its shortest bond (to O)", "isotope": "127I", "quadrupole_coupling_size_MHz": 877, "highest_NQR_line_MHz": 263}, "O1": {"Vzz_1e21_V_per_m2": 13.8, "asymmetry": 0.28, "isotope": "17O", "quadrupole_coupling_size_MHz": 8.56, "highest_NQR_line_MHz": 2.53}, "O2": {"Vzz_1e21_V_per_m2": 14.4, "asymmetry": 0.04, "isotope": "17O", "quadrupole_coupling_size_MHz": 8.9, "highest_NQR_line_MHz": 2.67}, "O3": {"Vzz_1e21_V_per_m2": 14.8, "asymmetry": 0.31, "isotope": "17O", "quadrupole_coupling_size_MHz": 9.13, "highest_NQR_line_MHz": 2.69}, "O4": {"Vzz_1e21_V_per_m2": -12.8, "asymmetry": 0.76, "isotope": "17O", "quadrupole_coupling_size_MHz": 7.92, "highest_NQR_line_MHz": 2.18}}}, "structure": {"cell": {"a": 6.508, "b": 9.049, "c": 11.988}, "sites": [["Ni", "4a", 0, 0, 0], ["H", "8c", 0.2491, 0.1053, 0.145], ["H", "8c", 0.2257, 0.0669, 0.6474], ["I", "8c", 0.2149, 0.7252, 0.8649], ["O", "8c", 0.0527, 0.2104, 0.9492], ["O", "8c", 0.1725, 0.2222, 0.7266], ["O", "8c", 0.1758, 0.5761, 0.3719], ["O", "8c", 0.2587, 0.0182, 0.0971]], "relaxed_in": "r²SCAN+rVV10", "starting_structure": "a calculated one from the Materials Project"}, "ground_state": {"method": "r²SCAN+rVV10", "program": "our DFT code", "energy_above_hull_meV_per_atom": 0, "magnetic_order": "antiferromagnetic"}, "notes_on_the_results": {"notes": ["Among the atoms of I, Vzz lies along 4 different directions.", "By Löwdin's projections, I's p orbital along the axis of Vzz holds 1.16 electrons, and the two across it 0.84 each on average. These counts move charge from anions to cations, so they compare only between sites with like neighbours, and to about 0.03 electron. In our tests such counts followed large changes of a gradient, but not always those of about 10%."]}, "run_times": {"this_property": ["Our DFT code, r²SCAN+rVV10 single point with electric field gradients (60 atoms, 60 k-points, spin-polarised): 2.5 min on 16 vCPUs (Intel Xeon).", "Our DFT code, r²SCAN+rVV10 single point (60 atoms, 60 k-points, spin-polarised): 2.5 min on 16 vCPUs (AMD EPYC).", "Together these used 80 vCPU-minutes."]}}